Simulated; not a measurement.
{"formula": "HfMo2", "space_group": "Fd-3m", "property": "phonon-limited electrical resistivity", "method": {"name": "Harmonic phonons and their coupling to the electrons by linear response in r²SCAN, without spin–orbit coupling, and then the Boltzmann equation, whose result our own script scales to the converged plasma energy", "program": "dft", "known_error": "In our tests it gave 0.35 to 1.6 times the measured resistivities of 37 compounds, and typically 0.85 times."}, "notes": ["The mesh of phonons stands for a supercell 13 Å wide. The electrons' smearing of 0.4 eV, with which the phonons were calculated, can hide a weak charge-density wave. For the sums over the Fermi surface, the phonons and their coupling were interpolated onto a much denser mesh.", "The wire is a square one along an edge of the cubic cell, whose walls scatter every electron diffusely. Wires in other directions may differ: in our two tests on cubic metals, they gave up to 7% more in NiAl, and about twice as much in ReO₃.", "In our tests on 20 superconductors, λ in r²SCAN was typically 1.5 times the value inferred from experiment."], "caution": "Some of these results are doubtful; see the notes after them.", "structure": {"origin_choice": 2, "cell": {"a": 7.551}, "sites": [["Hf", "8a", 0.125, 0.125, 0.125], ["Mo", "16d", 0.5, 0.5, 0.5]], "relaxed_in": "r²SCAN", "starting_structure": "a measured one from the Crystallography Open Database"}, "values": {"resistivity_300K_microohm_cm": 12, "resistivity_rise_300K_percent_per_K": 0.37, "resistivity_77K_microohm_cm": 1.6, "resistivity_of_8nm_wire_along_best_of_three_axes_300K_microohm_cm": 28, "current_weighted_mean_free_path_300K_nm": 11, "drude_lifetime_300K_fs": 15, "electronic_thermal_conductivity_by_wiedemann_franz_300K_W_per_m_K": 60, "plasma_energy_eV": 5.1, "root_mean_square_fermi_speed_1e6_m_per_s": 0.62, "states_of_both_spins_at_fermi_level_per_eV_per_atom": 0.47, "electron_phonon_coupling_lambda": 0.28, "transport_electron_phonon_coupling": 0.28, "phonon_energy_below_which_half_of_the_transport_coupling_lies_meV": 22, "phonon_energy_below_which_half_of_the_resistivity_at_77K_lies_meV": 17}, "ground_state": {"method": "r²SCAN", "program": "dft", "energy_above_hull_meV_per_atom": 0, "magnetic_order": "none"}, "notes_on_the_results": {"notes": ["In μΩ cm, the resistivity is 1207 times the transport coupling, λ_tr, over the square of the plasma energy in eV, times 0.94 for how fully 300 K excites the phonons, and times 0.99 for the rest: the current favours the states that scatter least, and the bands change within kT of the Fermi level. The rise with temperature and the value at 77 K are by Ziman's formula, which at 77 K lay 10 to 80% above the full Boltzmann equation in our tests.", "The mean free path isn't scaled to the converged plasma energy, and its convergence with the mesh for the Fermi surface wasn't checked. With an eighth of the points on the mesh for the Fermi surface, the resistivity comes out within 1%, and the wire's differs by under 1%. The full mesh's density of states is within 3% of the converged one. The phonons' own mesh wasn't refined. At q = (0.5, 0.5, 0.5) in the reciprocal axes of the cell that is given, where a distortion would double the primitive cell, the phonons are merely interpolated, so an instability there could be missed."]}, "run_times": {"this_property": ["r²SCAN single point, 2 runs (6 atoms): 5 s (5×5×5 k-mesh) and 8 s (9×9×9 k-mesh) on 4 vCPUs (AMD EPYC).", "r²SCAN relaxation (6 atoms, 7×7×7 k-mesh, 2 steps): 7 s on 4 vCPUs (AMD EPYC).", "r²SCAN DFPT electron–phonon coupling with its ground state, Boltzmann resistivity and Eliashberg equations (6 atoms, 432 k-points, 16-point q-mesh, 8,192-point fine k- and q-mesh): 12 min on 16 vCPUs (AMD EPYC).", "Together these used 3.3 vCPU-hours."]}}